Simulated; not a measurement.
{"formula": "Lu2Ge2O7", "space_group": "C2/m", "property": "electric field gradients and quadrupole couplings", "method": {"name": "r²SCAN", "program": "dft", "known_error": "In our tests on 74 crystals, 83 quadrupole couplings of various elements lay typically 10% from the measured ones, and within 25% four times in five, though small ones can be far off."}, "notes": ["The gradients are for atoms at rest. Vzz is the tensor's principal value of largest size. A coupling is the size of eQVzz/h, for the isotope's tabulated quadrupole moment Q (Stone, IAEA, INDC(NDS)-0833, 2021). A site's number counts its element's sites in the structure's order.", "Spin–orbit coupling is left out, which can move the gradients at and beside Lu. In our tests it moved some heavy elements' by next to nothing, and Bi's in Bi₂Se₃ by over half.", "The remaining notes are on the crystal's structure and ground state.", "The gap in r²SCAN is typically 20 to 30% too narrow, by our tests."], "caution": "Some of these results are doubtful; see the notes after them.", "structure": {"cell": {"a": 6.862, "b": 8.99, "c": 4.953, "beta": 102.37}, "sites": [["Lu", "4g", 0, 0.3071, 0], ["Ge", "4i", 0.231, 0, 0.4084], ["O", "2c", 0, 0, 0.5], ["O", "4i", 0.4023, 0, 0.7252], ["O", "8j", 0.2398, 0.1606, 0.211]], "relaxed_in": "r²SCAN", "starting_structure": "a calculated one from the Alexandria database"}, "values": {"sites": {"Lu": {"Vzz_1e21_V_per_m2": 17.0, "asymmetry": 0.86, "isotope": "175Lu", "quadrupole_coupling_size_MHz": 1439, "highest_NQR_line_MHz": 284}, "Ge": {"Vzz_1e21_V_per_m2": 5.92, "asymmetry": 0.22, "isotope": "73Ge", "quadrupole_coupling_size_MHz": 28.0, "highest_NQR_line_MHz": 4.66}, "O1": {"Vzz_1e21_V_per_m2": 13.8, "asymmetry": 0.05, "Vzz_axis": "towards a neighbouring Ge", "isotope": "17O", "quadrupole_coupling_size_MHz": 8.57, "highest_NQR_line_MHz": 2.57}, "O2": {"Vzz_1e21_V_per_m2": 9.16, "asymmetry": 0.4, "Vzz_axis": "towards a neighbouring Ge", "isotope": "17O", "quadrupole_coupling_size_MHz": 5.67, "highest_NQR_line_MHz": 1.65}, "O3": {"Vzz_1e21_V_per_m2": 8.6, "asymmetry": 0.13, "Vzz_axis": "towards a neighbouring Ge", "isotope": "17O", "quadrupole_coupling_size_MHz": 5.32, "highest_NQR_line_MHz": 1.59}}}, "ground_state": {"method": "r²SCAN", "program": "dft", "energy_above_hull_meV_per_atom": 28, "magnetic_order": "none"}, "notes_on_the_results": {"notes": ["By Löwdin's projections, O1's p orbital along the axis of Vzz holds 1.49 electrons, and the two across it 1.84 each on average; O2's p orbital along the axis of Vzz holds 1.54 electrons, and the two across it 1.76 each on average; O3's p orbital along the axis of Vzz holds 1.55 electrons, and the two across it 1.76 each on average. These counts move charge from anions to cations, so they compare only between sites with like neighbours, and to about 0.03 electron. In our tests such counts followed large changes of a gradient, but not always those of about 10%.", "Where the asymmetry is near 1, Vzz's sign and axis say little.", "The remaining notes are on the crystal's structure and ground state.", "The crystal lies 28 meV per atom above another structure of this formula, one built by analogy with a form of Ho₂Ge₂O₇, in space group Fd-3m.", "Another structure of this formula, a measured one (COD 1563634) in space group P4_12_12, lies 9 meV per atom below the crystal."]}, "run_times": {"this_property": ["r²SCAN single point with electric field gradients (11 atoms, 288 k-points): 19 s on 4 vCPUs (AMD EPYC).", "r²SCAN single point (11 atoms, 288 k-points): 47 s on 4 vCPUs (Intel Xeon).", "Together these used 4.4 vCPU-minutes."]}}